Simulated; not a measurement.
{"formula": "AgCuPO4", "space_group": "P2_1/c", "property": "band gap", "method": {"name": "HSE06, without phonons or spin–orbit coupling", "program": "dft", "known_error": "In our tests on nine magnetic oxides of copper, HSE06's gap was always wider than the measured one, by 1.4 eV on average."}, "notes": ["HSE06's band edges were sought on its k-mesh, at points where the ground state's bands lie at or near their edges, and where its own levels pointed to a narrower gap. So a place that symmetry doesn't fix is usually taken from those bands, and is only rough.", "Excitations within a partly filled d shell can absorb light far below this gap.", "Coordinates of k are in the reciprocal axes of the conventional cell.", "The remaining notes are on the crystal's structure and ground state.", "r²SCAN binds monovalent Cu in oxides too weakly against divalent Cu and the metal, by about 0.1 eV for each Cu atom in our test against measurement. So it makes Cu₂O unstable against CuO and Cu, though the real one is stable.", "r²SCAN can choose the wrong magnetic order, or give one to a crystal that really has none."], "values": {"band_gap_eV": 3.0, "gap_type": "indirect, but nearly direct", "valence_top_at": "near k = (0.5, 0.34, 0)", "conduction_bottom_at": "zone-boundary point k = (0.5, 0.5, 0)", "least_direct_gap_eV": 3.01, "least_direct_gap_at": "near k = (0.5, 0.47, 0)", "sizes_of_the_largest_moments_within_atomic_spheres_μB": {"Cu": 0.78}}, "structure": {"cell": {"a": 7.865, "b": 5.594, "c": 7.535, "beta": 98.68}, "sites": [["Ag", "4e", 0.0688, 0.1195, 0.3071], ["Cu", "4e", 0.4076, 0.1203, 0.6384], ["P", "4e", 0.2754, 0.6172, 0.4912], ["O", "4e", 0.1053, 0.7473, 0.4892], ["O", "4e", 0.2723, 0.0143, 0.8123], ["O", "4e", 0.3109, 0.0592, 0.1519], ["O", "4e", 0.4274, 0.6965, 0.0192]], "relaxed_in": "r²SCAN", "starting_structure": "a measured one from the Crystallography Open Database"}, "ground_state": {"method": "r²SCAN", "program": "dft", "energy_above_hull_meV_per_atom": 3, "band_gap_eV": 1.0, "magnetic_order": "antiferromagnetic"}, "notes_on_the_results": {"notes": ["At their nearest, the two edges' k-points lie 0.18 Å⁻¹ apart."]}, "run_times": {"this_property": ["HSE06 single point with band energies (28 atoms, 24 k-points, bands at 2 k-points, spin-polarised): 2.1 min on 16 vCPUs (AMD EPYC)."]}}